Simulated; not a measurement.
{"formula": "PbBiO(AsO4)", "space_group": "C2/m", "property": "large polarons", "method": {"name": "r²SCAN, by Fröhlich's model and Feynman's solution of it, from the band masses, the Born charges and the vibrations at Γ", "program": "dft", "known_error": "In our tests on six simple semiconductors and halides, the electrons' coupling lay within 20% of the value that follows from measurements in five (listed by Devreese, arXiv:cond-mat/0004497) and was half of it in CuCl (whose measured phonon we took from memory), and holes, edges of d or f bands and compounds of Pb, Bi or Po weren't tested."}, "notes": ["The values leave out spin–orbit coupling.", "The remaining notes are on the crystal's structure and ground state.", "A real form can lie above another if it is made at high pressure or temperature. DFT can also misrank two forms, as r²SCAN puts rutile above anatase, and hcp Co above bcc.", "With spin–orbit coupling a gap in r²SCAN is usually too narrow, so it needn't be nearer the real one than the gap without."], "caution": "Some of these results are doubtful; see the notes after them.", "structure": {"cell": {"a": 13.301, "b": 5.531, "c": 7.086, "beta": 112.44}, "sites": [["Pb", "4i", 0.1618, 0, 0.1241], ["Bi", "4i", 0.486, 0, 0.746], ["As", "4i", 0.1623, 0, 0.6509], ["O", "4g", 0, 0.2651, 0], ["O", "4i", 0.0863, 0, 0.3991], ["O", "4i", 0.2972, 0, 0.697], ["O", "8j", 0.1401, 0.247, 0.7729]], "relaxed_in": "r²SCAN", "starting_structure": "a calculated one from the Materials Project"}, "values": {"electron_frohlich_coupling": null, "electron_polaron_binding_meV": null, "electron_polaron_mass_m_e": null, "hole_frohlich_coupling": null, "hole_polaron_binding_meV": null, "hole_polaron_mass_m_e": null, "mean_longitudinal_polar_phonon_meV": null}, "ground_state": {"method": "r²SCAN", "program": "dft", "energy_above_hull_meV_per_atom": 14, "magnetic_order": "none"}, "notes_on_the_results": {"notes": ["A vibration at Γ is imaginary, at 35i cm⁻¹, so the crystal would distort. That vibration's kinetic energy is 62% O, 21% As and 13% Bi. The model can't be solved with that vibration. ε∞, which doesn't depend on the vibrations, is 4.68.", "The remaining notes are on the crystal's structure and ground state.", "The crystal lies 14 meV per atom above another structure of this formula, one from OQMD in space group P-1.", "Without spin–orbit coupling, a wide gap in r²SCAN of an oxide of Bi is typically within about 10% of the measured edge of absorption."]}, "run_times": {"this_property": ["r²SCAN DFPT Γ-point phonons, permittivity and Born charges with their ground state (16 atoms, 48 k-points, further k-points of its own for the field's response): 49 s on 16 vCPUs (AMD EPYC).", "r²SCAN DFPT Γ-point phonons with their ground state (16 atoms, 200 k-points): 85 s on 16 vCPUs (AMD EPYC).", "r²SCAN single point with band energies, 2 runs (16 atoms, 48 k-points): 13 s (bands at 105 k-points) and 20 s (bands at 196 k-points) on 16 vCPUs (AMD EPYC).", "r²SCAN single point with band energies, 2 runs (16 atoms, 48 k-points, bands at 15 k-points): 12 to 13 s each on 4 vCPUs (AMD EPYC).", "Together these used 46 vCPU-minutes."]}}